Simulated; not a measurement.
{"formula": "ZnFe2O4", "space_group": "Fd-3m", "property": "the gap in a hybrid made for molecules, with unscreened exchange at long range", "method": {"name": "a long-range corrected hybrid, starting from the crystal as relaxed in r²SCAN+U (U = 2.5 eV on Fe)", "program": "dft", "settings": {"hybrid": "CAM-B3LYP"}, "run_in": "CAM-B3LYP", "as_run": ["The DFT code calculated the crystal as relaxed in r²SCAN+U, with no atom moved and in its magnetic order, in CAM-B3LYP, which has 19% exact exchange at short range and 65% at long range, with parameters fitted to molecules."], "in_general": "CAM-B3LYP (Yanai et al., 2004) and LC-ωPBE (Vydrov and Scuseria, 2006) lack a crystal's screening. Spin–orbit coupling and zero-point motion are left out. Allowing for those, in our tests CAM-B3LYP's gaps were 1 to 3 eV too wide in semiconductors and main-group oxides, and LC-ωPBE's 4 to 5, reaching 5 and 7 with partly filled d shells. CAM-B3LYP was within about 1 eV in alkali halides and alkaline-earth fluorides. The DFT code gives the levels and the moments. Our own scripts find the band edges, taking levels between the k-mesh's points from a like hybrid of shorter range."}, "notes": ["The DFT code calculated the crystal as relaxed in r²SCAN+U, with no atom moved and in its magnetic order, in CAM-B3LYP, which has 19% exact exchange at short range and 65% at long range, with parameters fitted to molecules."], "values": {"band_gap_by_CAM-B3LYP_in_eV": 5.93}, "structure": {"origin_choice": 2, "cell": {"a": 8.449}, "sites": [["Zn", "8a", 0.125, 0.125, 0.125], ["Fe", "16d", 0.5, 0.5, 0.5], ["O", "32e", 0.26, 0.26, 0.26]], "relaxed_in": "r²SCAN+U (U = 2.5 eV on Fe)", "starting_structure": "a measured one from the Crystallography Open Database"}, "notes_on_the_results": {"notes": ["Band gap (CAM-B3LYP): 5.93 eV, indirect. The least direct gap is 5.95 eV. That is in the zone of the magnetic cell, which is twice as large as the crystal's primitive cell and folds its bands. r²SCAN+U's own gap is 1.89 eV, and its least direct gap is 1.91 eV.", "Moments in CAM-B3LYP: Fe 4.06 (4.01 before), O 0.10 to 0.29 (0.10 to 0.28 before) μB, with a net moment of 0.00 μB per formula unit."]}, "run_times": {"this_calculation": ["CAM-B3LYP single point (28 atoms, 32 k-points, spin-polarised): 4.6 min on 16 vCPUs (AMD EPYC).", "The DFT code, double-range-separated hybrid single point with band energies (28 atoms, 32 k-points, bands at 2 k-points, spin-polarised): 4.5 min on 16 vCPUs (Intel Xeon).", "Together these used 2.4 vCPU-hours."]}}